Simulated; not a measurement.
{"series": "H2O* + Cl* → HCl* + OH* on Mo(110)", "what_changes": "the layer that covers the face", "about": "These values are gathered from the members' own records, and the series may have further members that aren't given here. A pair of members is compared in the methods that have both. The methods disagree on it if two put it in opposite orders, each by more than any stated margin, and it's otherwise too close to tell if one is within that margin. Signs are counted likewise. A percentage is null where the mean size is within the margin. Agreement between methods doesn't show that they're right.", "quantities": [{"quantity": "the top above the reactants, in eV", "methods_and_checks": ["Plane-wave PAW DFT. rev-vdW-DF2 made the structures and vibrations, from starts that learned potentials proposed, and r²SCAN+rVV10, optB88-vdW and RPBE are single points on those structures. optB88-vdW is close kin to rev-vdW-DF2, so their agreement shows little. RPBE has no dispersion, so it binds large fragments too weakly, to the slab and to each other. A star marks what is adsorbed. Energies are electronic, with no zero-point energy unless they say so. PET-MAD ran with D3 dispersion. A covered cell keeps its whole layer, and no barrier to getting through that is counted. Against 15 barriers of small molecules on Ru, Rh, Ir and NiAl, derived from measurements (three are those of functionals that match molecular beams, one of them RPBE), the mean absolute error was 0.41 eV (46% of the mean size) in rev-vdW-DF2, 0.50 (55%) in r²SCAN+rVV10, 0.35 (39%) in optB88-vdW and 0.16 (18%) in RPBE. On average rev-vdW-DF2 put the 7 from the gas 0.56 eV (77%) too low, the 5 splittings on the surface 0.29 eV (31%) too low and the 3 recombinations 0.28 eV (22%) too high. In rev-vdW-DF2, 29 differences between them of over 0.2 eV (0.87 on average) were 58% off, and 86% had the right sign. So rev-vdW-DF2 missed our pass mark (0.2 eV and 25%, with differences under 50% off and 85% right in sign). RPBE met it. Trends between faces are barely tested. No measured case had a halogen, a precursor or a large ligand, or was on Mo or a silicide. That check is of clean faces. Among spectators only two values were checked, water's binding among O on Ru and CO's barrier to burning among O on Rh (with 0.44 of a layer, against the measured 0.5), and the mean absolute error was 0.18 eV (20% of the mean size) in rev-vdW-DF2, 0.33 (37%) in r²SCAN+rVV10, 0.18 (21%) in optB88-vdW and 0.27 (30%) in RPBE. These are too few for a pass."], "members": [{"member": "none", "note": "The saddle's mode hardly changes the reacting O–H or H–Cl distance, so it's mainly another motion, such as a turn, a slide or an approach to the slab.", "r²SCAN+rVV10": 1.43, "optB88-vdW": 1.29, "RPBE": 1.35}, {"member": "Cl*, 6 in the cell, or 5.3 a nm²", "note": "Its own record lists doubts. ", "rev-vdW-DF2": 1.05, "r²SCAN+rVV10": 1.2, "optB88-vdW": 1.01, "RPBE": 0.91}, {"member": "Cl*, 10 in the cell, or 8.9 a nm²", "note": "Its own record lists doubts. ", "rev-vdW-DF2": 0.59, "r²SCAN+rVV10": 0.6, "optB88-vdW": 0.55, "RPBE": 0.84}]}]}